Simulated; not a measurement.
{"formula": "V5MnRu4", "space_group": "P4/mmm", "property": "electric field gradients and quadrupole couplings", "method": {"name": "r²SCAN", "program": "dft", "known_error": "In our tests on 74 crystals, none a known magnet or with a U, 83 quadrupole couplings lay typically 10% from the measured ones, but small ones can be far off, and in four salts with nearly degenerate d orbitals Fe's Mössbauer splittings were mostly 1.6 to 3 times too large."}, "notes": ["The gradients are for atoms at rest. Vzz is the tensor's principal value of largest size. A coupling is the size of eQVzz/h, for the isotope's tabulated quadrupole moment Q (Stone, IAEA, INDC(NDS)-0833, 2021). A site's number counts its element's sites in the structure's order.", "The gradients are those of the magnetic state, whose order, uneven filling of the orbitals or slight distortion can give a site a gradient or an asymmetry that the structure's symmetry forbids. Where it makes a site's atoms differ, the largest is given. An NQR line leaves out the hyperfine field of that order, which would split it.", "The remaining notes are on the crystal's structure and ground state.", "r²SCAN can give a metal moments that are too large, or that the real one lacks, and can choose the wrong order."], "caution": "Some of these results are doubtful; see the notes after them.", "structure": {"cell": {"a": 2.99, "c": 14.945}, "sites": [["V", "1a", 0, 0, 0], ["V", "2g", 0, 0, 0.2017], ["V", "2g", 0, 0, 0.4036], ["Mn", "1d", 0.5, 0.5, 0.5], ["Ru", "2h", 0.5, 0.5, 0.0998], ["Ru", "2h", 0.5, 0.5, 0.3003]], "relaxed_in": "r²SCAN", "starting_structure": "a calculated one from the Alexandria database"}, "values": {"sites": {"V1": {"Vzz_1e21_V_per_m2": 0.11, "asymmetry": 0.0, "Vzz_axis": "along c", "isotope": "51V", "quadrupole_coupling_size_MHz": 0.134, "highest_NQR_line_MHz": 0.029}, "V2": {"Vzz_1e21_V_per_m2": 0.14, "asymmetry": 0.0, "Vzz_axis": "along c", "isotope": "51V", "quadrupole_coupling_size_MHz": 0.174, "highest_NQR_line_MHz": 0.037}, "V3": {"Vzz_1e21_V_per_m2": 0.32, "asymmetry": 0.0, "Vzz_axis": "along c", "isotope": "51V", "quadrupole_coupling_size_MHz": 0.397, "highest_NQR_line_MHz": 0.085}, "Mn": {"Vzz_1e21_V_per_m2": 0.03}, "Ru1": {"Vzz_1e21_V_per_m2": -0.06, "asymmetry": 0.0, "isotope": "101Ru", "quadrupole_coupling_size_MHz": 0.628, "highest_NQR_line_MHz": 0.188}, "Ru2": {"Vzz_1e21_V_per_m2": 0.67, "asymmetry": 0.0, "isotope": "101Ru", "quadrupole_coupling_size_MHz": 7.47, "highest_NQR_line_MHz": 2.24}}}, "ground_state": {"method": "r²SCAN", "program": "dft", "energy_above_hull_meV_per_atom": 55, "magnetic_order": "ferrimagnetic"}, "notes_on_the_results": {"notes": ["By Löwdin's projections, V1's d orbitals hold 3.81 electrons, and dxy + dx²−y² − (dxz + dyz)/2 − dz² is +0.01, with z along the axis of Vzz; V2's d orbitals hold 3.80 electrons, and dxy + dx²−y² − (dxz + dyz)/2 − dz² is +0.01, with z along the axis of Vzz; V3's d orbitals hold 3.87 electrons, and dxy + dx²−y² − (dxz + dyz)/2 − dz² is +0.01, with z along the axis of Vzz. These counts move charge from anions to cations, so they compare only between sites with like neighbours, and to about 0.03 electron. A positive imbalance makes Vzz more positive, but uneven p orbitals, which aren't counted, often outweigh it.", "At Mn, Ru1 and Ru2, a coarser mesh of k-points may change the gradient by up to a quarter, or by 0.04 × 10²¹ V/m² where it is small.", "At Mn the asymmetry comes out as 0.00, and 55Mn's coupling and highest NQR line as 0.272 and 0.081 MHz. Only Vzz is given as a value, and it shows only that the gradient is near zero, since in a metal so small a one may be mostly the k-mesh's noise."]}, "run_times": {"this_property": ["r²SCAN single point with electric field gradients, 2 runs (10 atoms, spin-polarised): 47 s (1,350 k-points) and 93 s (2,888 k-points) on 16 vCPUs (AMD EPYC).", "r²SCAN single point (10 atoms, 676 k-points, spin-polarised): 1.7 min on 4 vCPUs (AMD EPYC).", "Together these used 44 vCPU-minutes."]}}